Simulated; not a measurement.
{"formula": "Nb2NiP", "space_group": "P2_1/m", "property": "optical response and colour of a metal", "method": {"name": "r²SCAN", "program": "dft", "known_error": "In our tests on 21 metals, its reflectance near 633 nm missed the measured one by 4 percentage points in the median, but by 19 to 28 in copper, TiN and AuAl₂, and in an earlier test by 38 in VN."}, "notes": ["The spectrum is that of independent particles, without local fields or spin–orbit coupling. The free electrons' damping isn't calculated, but taken as 0.1 eV. The transitions between bands are smeared by 0.1 eV, and their lifetimes, which would smooth peaks and dips, are left out.", "A reflectance is a flat surface's at normal incidence, and the colour is that of its mirror reflection in daylight. They and ε are means over polarisations. The film is free-standing and has that mean ε, and the sunlight is AM1.5G. The sphere is far smaller than the wavelength, and a value for a range is a mean over photon energy.", "The lowest plasmon is taken as the first energy at which ε₁ rises through zero with an ε₂ under 2, or under 5 if that zero is sharp. The strongest peak of energy loss can lie far higher. Over 8 eV ε₁ often grazes zero, so the plasmon can be many eV wide, and another zero could have counted. Its energy hasn't been tested against measurement."], "structure": {"cell": {"a": 5.009, "b": 3.507, "c": 7.008, "beta": 110.08}, "sites": [["Nb", "2e", 0.1914, 0.25, 0.4255], ["Nb", "2e", 0.1985, 0.25, 0.9241], ["Ni", "2e", 0.6401, 0.25, 0.7829], ["P", "2e", 0.6396, 0.25, 0.2841]], "relaxed_in": "r²SCAN", "starting_structure": "a calculated one from the Alexandria database"}, "values": {"unscreened_plasma_energy_of_free_electrons_eV": 3.37, "least_unscreened_plasma_energy_over_polarisations_eV": 2.8, "polarisation_of_plasmon_and_onset": "in the direction in which the crystal conducts best", "lowest_plasmon_eV": 20.33, "interband_onset_eV": null, "reflectance_percent": {"450 nm": 51, "550 nm": 51, "633 nm": 53, "650 nm": 54}, "permittivity_at_633_nm": {"ε1": 5.4, "ε2": 23}, "interband_ε2": {"0.5 eV": 45, "0.75 eV": 33, "1 eV": 32, "1.25 eV": 31, "1.5 eV": 30, "2 eV": 23, "3 eV": 19, "5 eV": 13}, "colour_CIELAB": {"L*": 77, "a*": 1, "b*": 1, "C*": 1}, "sunlight_absorbed_by_an_opaque_piece_percent": 45, "daylight_through_a_10_nm_film_percent": 20, "width_of_hyperbolic_range_eV": 0.0, "absorption_of_a_small_sphere_in_water_um2_per_um3": {"400 to 700 nm": 11, "700 to 1350 nm": 4.0}, "mean_interband_ε2_from_800_to_2500_nm": 33}, "ground_state": {"method": "r²SCAN", "program": "dft", "energy_above_hull_meV_per_atom": 0, "magnetic_order": "none"}, "notes_on_the_results": {"notes": ["The free electrons' plasma energy is 3.37 eV (3.9 along b, 3.3 nearly perpendicular to the bc plane and 2.8 at 5° from c). The plasmon is given for light polarised in the direction in which the crystal conducts best. That polarisation's ε₁ first rises through zero at 0.79 eV, but with an ε₂ of 30 that is too damped to count as a plasmon. The lowest zero that is sharp, or has little loss, is the plasmon at 20.33 eV.", "For light polarised in the direction in which the crystal conducts best, the ε₂ of the transitions between bands is already over 1 at 0.3 eV, the lowest energy that is looked at, so no onset is given. A clear window, in which it stays under 1 just above the plasmon, is looked for only where the plasmon lies under 5 eV.", "The absorption of a small sphere of it in water has no strong, clear peak between 0.5 and 5 eV, but rises to 41 μm² per μm³ by 5 eV. The sphere's plasmon needs ε₁ near −3.5 and a small ε₂.", "From 4.09 eV to 4.87 eV, ε₁ is negative for one polarisation and positive for another, and that is the widest of several such stretches. But to count as hyperbolic it has to be larger in size than ε₂ in both, and no such range is 0.05 eV wide. Within that stretch it comes nearest at 4.20 eV, where ε is −1.3 + 15i along b and 1.1 + 12i at 5° from c."]}, "run_times": {"this_property": ["r²SCAN single point with independent-particle optics (8 atoms, 528 k-points, 264-point k-mesh for the optics, 116 bands, k·p interpolation between the k-points): 2.1 min on 4 vCPUs (AMD EPYC)."]}}